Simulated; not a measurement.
{"formula": "Tl3AsSe3", "space_group": "R3m", "property": "the gap in a hybrid whose exact exchange follows the crystal's screening at every distance", "method": {"name": "a range-separated dielectric-dependent hybrid, starting from the crystal as relaxed in r²SCAN+rVV10", "program": "dft", "run_in": "DD-RSH-CAM with spin–orbit coupling", "in_general": "DD-RSH-CAM (Chen et al., 2018, Phys. Rev. Materials 2, 073803) has full exact exchange at short range, and at long range a share 1/ε∞, by r²SCAN. Elements beyond Ni bring spin–orbit coupling, except beside some lanthanides. Zero-point motion is omitted. On 37 semiconductors without O or Cu, at measured cells, its mean error was 0.16 eV, and plain HSE06's 0.22. Many oxides' gaps are 0.5 to 1 eV too wide. The DFT code gives the permittivity, the screening and the levels. Our own scripts fit the range, and find the band edges, taking levels between the k-mesh's points from a like hybrid of shorter range."}, "structure": {"cell": {"a": 9.901, "c": 7.114}, "sites": [["Tl", "9b", 0.1288, 0.8712, 0], ["As", "3a", 0, 0, 0.5906], ["Se", "9b", 0.1257, 0.8743, 0.4428]], "relaxed_in": "r²SCAN+rVV10", "starting_structure": "a calculated one from the Materials Project"}, "values": {"band_gap_by_DD-RSH-CAM_in_eV": 0.9, "excess_of_the_least_direct_gap_over_the_band_gap_by_DD-RSH-CAM_in_eV": 0, "electronic_permittivity_by_r²SCAN": 10.58, "inverse_range_of_the_screening_in_Å⁻¹": 1.17}, "notes_on_the_results": {"notes": ["The DFT code calculated the crystal as relaxed in r²SCAN+rVV10, with no atom moved, and made its orbitals self-consistent in the dielectric-dependent hybrid DD-RSH-CAM. Here its share of exact exchange falls from 100% at short range to 9.5% at long range, and the rest is PBE's. The share is half way down when two electrons are 0.41 Å apart.", "The share at long range is the inverse of the electronic permittivity, which by perturbation theory in r²SCAN is 10.6, the mean of the principal values 9.6, 11.0 and 11.0.", "The inverse range, μ = 1.17 Å⁻¹, is fitted to the screening, as calculated at 856 wavevectors in the random-phase approximation on r²SCAN's bands.", "Band gap in DD-RSH-CAM, with spin–orbit coupling: 0.90 eV, direct, at the zone-boundary point k = (0, 1, 0.5). Without the coupling the band gap is 0.98 eV. Here k is in the reciprocal axes of the conventional cell."]}, "run_times": {"this_calculation": ["r²SCAN DFPT permittivity and Born charges with their ground state (7 atoms, 6×6×6 k-mesh, 6×6×6 k-mesh for the field's response in a reduced basis): 90 s on 16 vCPUs (AMD EPYC).", "RPA@r²SCAN dielectric matrix at one q-point with its ground state (7 atoms, 4 k-points, 840 empty bands, 150 eV screening cutoff): 19 s on 16 vCPUs (AMD EPYC).", "DD-RSH-CAM single point (7 atoms, 100 k-points): 16 min on 16 vCPUs (AMD EPYC).", "DD-RSH-CAM's screened stand-in single point with band energies (7 atoms, 100 k-points, bands at 2 k-points): 10 min on 16 vCPUs (Intel Xeon).", "r²SCAN+SOC single point with band energies (7 atoms, 4×4×4 k-mesh, with a search for the band edges over many further k-points): 2.3 min on 16 vCPUs (Intel Xeon).", "DD-RSH-CAM+SOC single point (7 atoms, 100 k-points): 60 min on 16 vCPUs (Intel Xeon).", "DD-RSH-CAM's screened stand-in+SOC single point with band energies (7 atoms, 100 k-points, bands at 1 k-point): 37 min on 32 vCPUs (Intel Xeon).", "Together these used 44 vCPU-hours."]}}